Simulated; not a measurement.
{"formula": "Ti4O7", "space_group": "P1", "property": "a calculation that gave no result", "of": {"calculation": "the dielectric response"}, "method": {"name": "the dielectric response, for the crystal as relaxed in r²SCAN+U (U = 1.4 eV on Ti)", "program": "dft"}, "notes": ["Perturbation theory here doesn't take r²SCAN+U with spin. So this calculation moves atoms for the vibrations and the Born charges, and takes the electronic permittivity from HSE06, or failing that from PBEsol. It also repeats the whole in PBEsol, for comparison.", "The remaining notes are on the crystal's structure and ground state.", "r²SCAN+U can choose the wrong magnetic order, or give one to a crystal that really has none.", "A U can give moments to a compound with one d electron that really has none, as it does the metal SrVO₃, and VO₂, whose ions really pair.", "With a U, an order of the d orbitals can distort a crystal far more than it really does."], "caution": "The crystal's structure or ground state is in some doubt; see the notes after the results.", "structure": {"cell": {"a": 5.651, "b": 6.948, "c": 7.138, "alpha": 63.92, "beta": 71.25, "gamma": 75.47}, "sites": [["Ti", "1a", 0, 0, 0], ["Ti", "1a", 0.0019, 0.9982, 0.5052], ["Ti", "1a", 0.4323, 0.7323, 0.3201], ["Ti", "1a", 0.4498, 0.7482, 0.8139], ["Ti", "1a", 0.5157, 0.2787, 0.6556], ["Ti", "1a", 0.5365, 0.2651, 0.1543], ["Ti", "1a", 0.8978, 0.4734, 0.6713], ["Ti", "1a", 0.9143, 0.467, 0.1715], ["O", "1a", 0.0903, 0.701, 0.4903], ["O", "1a", 0.1259, 0.8873, 0.7602], ["O", "1a", 0.176, 0.2583, 0.7915], ["O", "1a", 0.2561, 0.4642, 0.0498], ["O", "1a", 0.3323, 0.8284, 0.0657], ["O", "1a", 0.3738, 0.0242, 0.3201], ["O", "1a", 0.5115, 0.4273, 0.3369], ["O", "1a", 0.5412, 0.5962, 0.6147], ["O", "1a", 0.6303, 0.9782, 0.6531], ["O", "1a", 0.6876, 0.2038, 0.8976], ["O", "1a", 0.7431, 0.5399, 0.9384], ["O", "1a", 0.802, 0.7434, 0.1792], ["O", "1a", 0.8828, 0.1532, 0.2176], ["O", "1a", 0.9146, 0.3208, 0.4752]], "relaxed_in": "r²SCAN+U (U = 1.4 eV on Ti)", "starting_structure": "a measured one from the Crystallography Open Database"}, "ground_state": {"method": "r²SCAN+U", "program": "dft", "energy_above_hull_meV_per_atom": 4, "magnetic_order": "antiferromagnetic"}, "notes_on_the_results": {"notes": ["It was stopped before it finished.", "The remaining notes are on the crystal's structure and ground state.", "The crystal's relaxation began in space group P-1 with 22 atoms in the primitive cell, and didn't keep that symmetry.", "Learned potentials relaxed some other structures of this formula and put them higher, and DFT didn't calculate them, so one may still be lower."]}, "run_times": {"this_calculation": ["r²SCAN+U finite-difference Γ-point phonons with their ground state, unfinished (44 atoms, 100 k-points, spin-polarised): 16 h on 16 vCPUs (AMD EPYC)."]}}